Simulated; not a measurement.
{"formula": "LiSrAs", "space_group": "Pnma", "property": "electric field gradients and quadrupole couplings", "method": {"name": "r²SCAN", "program": "dft", "known_error": "In our tests on 74 crystals, 83 quadrupole couplings of various elements lay typically 10% from the measured ones, and within 25% four times in five, though small ones can be far off."}, "notes": ["The gradients are for atoms at rest. Vzz is the tensor's principal value of largest size. A coupling is the size of eQVzz/h, for the isotope's tabulated quadrupole moment Q (Stone, IAEA, INDC(NDS)-0833, 2021).", "The remaining notes are on the crystal's structure and ground state.", "The gap in r²SCAN is typically 20 to 30% too narrow, by our tests."], "structure": {"cell": {"a": 7.632, "b": 4.512, "c": 8.086}, "sites": [["Li", "4c", 0.1533, 0.25, 0.0702], ["Sr", "4c", 0.0078, 0.25, 0.7036], ["As", "4c", 0.2764, 0.25, 0.4048]], "relaxed_in": "r²SCAN", "starting_structure": "a measured one from the Crystallography Open Database"}, "values": {"sites": {"Li": {"Vzz_1e21_V_per_m2": -0.061, "asymmetry": 0.25, "isotope": "7Li", "quadrupole_coupling_size_MHz": 0.059, "highest_NQR_line_MHz": 0.03}, "Sr": {"Vzz_1e21_V_per_m2": 2.86, "asymmetry": 0.1, "isotope": "87Sr", "quadrupole_coupling_size_MHz": 21.1, "highest_NQR_line_MHz": 3.51}, "As": {"Vzz_1e21_V_per_m2": 3.92, "asymmetry": 0.09, "Vzz_axis": "at 58° to its shortest bond (to Li)", "isotope": "75As", "quadrupole_coupling_size_MHz": 29.5, "highest_NQR_line_MHz": 14.8}}}, "ground_state": {"method": "r²SCAN", "program": "dft", "energy_above_hull_meV_per_atom": 0, "magnetic_order": "none"}, "notes_on_the_results": {"notes": ["Among the atoms of As, Vzz lies along 2 different directions.", "By Löwdin's projections, As's p orbital along the axis of Vzz holds 1.43 electrons, and the two across it 1.45 each on average. These counts move charge from anions to cations, so they compare only between sites with like neighbours, and to about 0.03 electron. In our tests an imbalance of under 0.2 electron followed the gradient poorly."]}, "run_times": {"this_property": ["r²SCAN single point with electric field gradients (12 atoms, 144 k-points): 14 s on 4 vCPUs (AMD EPYC).", "r²SCAN single point (12 atoms, 144 k-points): 21 s on 4 vCPUs (AMD EPYC).", "Together these used 2.3 vCPU-minutes."]}}